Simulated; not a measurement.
{"formula": "C12H17N3O3", "space_group": "P-1", "property": "Bader charges", "method": {"name": "r²SCAN+rVV10, with Bader's analysis of the density", "program": "our DFT code", "known_error": "In our tests on over 100 crystals, our DFT code's and VASP's mean charges of an element differed by 0.01 e in the median, and by about 0.3 e at most, in perchlorates, where our DFT code's match a calculation with all the electrons."}, "notes": ["Sites are numbered by element in the order of the structure's list, and are given only where an element's atoms differ by 0.05 e or more.", "A Bader charge is not an oxidation state: in a salt it's usually smaller, and in an alloy it also counts how the atoms share the space.", "Our own script averages the atoms' charges, and gives any maximum of the density on a bond between two like atoms of a non-metal or metalloid to those atoms.", "The remaining notes are on the crystal's structure and ground state.", "In a crystal of molecules, the gap in r²SCAN+rVV10 was typically 35 to 45% narrower than by G₀W₀ in our tests."], "structure": {"cell": {"a": 4.829, "b": 10.752, "c": 11.828, "alpha": 75.87, "beta": 82.61, "gamma": 88.3}, "sites": [["C", "2i", 0.0297, 0.0377, 0.2222], ["C", "2i", 0.111, 0.9897, 0.3453], ["C", "2i", 0.3242, 0.882, 0.3503], ["C", "2i", 0.3038, 0.8054, 0.8727], ["C", "2i", 0.3059, 0.8648, 0.9669], ["C", "2i", 0.3181, 0.398, 0.2892], ["C", "2i", 0.344, 0.2812, 0.9546], ["C", "2i", 0.3493, 0.3462, 0.0432], ["C", "2i", 0.3746, 0.4909, 0.3596], ["C", "2i", 0.3889, 0.8195, 0.474], ["C", "2i", 0.475, 0.6949, 0.8725], ["C", "2i", 0.4787, 0.8223, 0.052], ["H", "2i", 0.0767, 0.0434, 0.5933], ["H", "2i", 0.0777, 0.0392, 0.8007], ["H", "2i", 0.1079, 0.7909, 0.735], ["H", "2i", 0.2173, 0.0623, 0.1581], ["H", "2i", 0.1708, 0.9458, 0.9715], ["H", "2i", 0.2471, 0.8089, 0.3117], ["H", "2i", 0.1966, 0.0696, 0.3726], ["H", "2i", 0.208, 0.7675, 0.5279], ["H", "2i", 0.2174, 0.4289, 0.0453], ["H", "2i", 0.2587, 0.4619, 0.4472], ["H", "2i", 0.2941, 0.584, 0.3158], ["H", "2i", 0.2688, 0.5982, 0.7743], ["H", "2i", 0.4036, 0.4996, 0.6348], ["H", "2i", 0.4492, 0.8909, 0.5183], ["H", "2i", 0.5167, 0.9201, 0.2948], ["H", "2i", 0.4795, 0.8679, 0.1238], ["H", "2i", 0.4388, 0.2483, 0.5283], ["O", "2i", -0.0013, 0.4131, 0.8764], ["O", "2i", 0.0839, 0.3517, 0.2964], ["O", "2i", 0.1597, 0.2659, 0.7887], ["N", "2i", 0.1528, 0.8519, 0.7837], ["N", "2i", 0.1579, 0.3223, 0.8684], ["N", "2i", 0.4605, 0.6278, 0.7845]], "relaxed_in": "r²SCAN+rVV10", "starting_structure": "a measured one from the Crystallography Open Database"}, "values": {"mean_charges_e": {"C": 0.26, "H": 0.09, "O": -0.78, "N": -0.78}, "charges_of_unlike_sites_e": {"C1": 0.36, "C2": 0.03, "C3": 0.04, "C4": 0.54, "C5": -0.02, "C6": 1.52, "C7": 0.29, "C8": 0.03, "C9": -0.04, "C10": -0.02, "C11": 0.42, "C12": 0.0, "H1": 0.01, "H2": 0.04, "H3": 0.48, "H4": 0.02, "H5": 0.05, "H6": 0.01, "H7": 0.0, "H8": 0.03, "H9": 0.14, "H10": 0.04, "H11": 0.08, "H12": 0.49, "H13": 0.05, "H14": -0.01, "H15": -0.01, "H16": 0.1, "H17": 0.0, "O1": -0.54, "O2": -1.27, "O3": -0.53, "N1": -1.29, "N2": 0.28, "N3": -1.33}, "mean_basin_volumes_Å3": {"C": 8.8, "H": 6.0, "O": 16.3, "N": 11.1}}, "ground_state": {"method": "r²SCAN+rVV10", "program": "our DFT code", "energy_above_hull_meV_per_atom": 226, "magnetic_order": "none"}, "notes_on_the_results": {"notes": ["The remaining notes are on the crystal's structure and ground state.", "Its volume ends 7% smaller than in the measured structure from which it began. The calculation leaves out thermal and zero-point expansion."]}, "run_times": {"this_property": ["Our DFT code, r²SCAN+rVV10 single point with Bader charges (70 atoms, 72 k-points): 39 s on 16 vCPUs (AMD EPYC)."]}}